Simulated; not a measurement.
{"formula": "Ca3Ag3In", "space_group": "C2/m", "property": "electric field gradients and quadrupole couplings", "method": {"name": "r²SCAN", "program": "dft", "known_error": "In our tests on 74 crystals, 83 quadrupole couplings of various elements lay typically 10% from the measured ones, and within 25% four times in five, though small ones can be far off."}, "notes": ["The gradients are for atoms at rest. Vzz is the tensor's principal value of largest size. A coupling is the size of eQVzz/h, for the isotope's tabulated quadrupole moment Q (Stone, IAEA, INDC(NDS)-0833, 2021). A site's number counts its element's sites in the structure's order.", "Spin–orbit coupling is left out, which can move the gradients at and beside In. In our tests it moved some heavy elements' by next to nothing, and Bi's in Bi₂Se₃ by over half."], "caution": "Some of these results are doubtful; see the notes after them.", "values": {"sites": {"Ca1": {"Vzz_1e21_V_per_m2": 1.36, "asymmetry": 0.44, "isotope": "43Ca", "quadrupole_coupling_size_MHz": 1.34, "highest_NQR_line_MHz": 0.281}, "Ca2": {"Vzz_1e21_V_per_m2": 0.72, "asymmetry": 0.62, "isotope": "43Ca", "quadrupole_coupling_size_MHz": 0.706, "highest_NQR_line_MHz": 0.145}, "Ca3": {"Vzz_1e21_V_per_m2": -0.79, "asymmetry": 0.31, "isotope": "43Ca", "quadrupole_coupling_size_MHz": 0.784, "highest_NQR_line_MHz": 0.166}, "Ag1": {"Vzz_1e21_V_per_m2": 4.34, "asymmetry": 0.74}, "Ag2": {"Vzz_1e21_V_per_m2": 4.4, "asymmetry": 0.24}, "Ag3": {"Vzz_1e21_V_per_m2": -5.59, "asymmetry": 0.82}, "In": {"Vzz_1e21_V_per_m2": -8.5, "asymmetry": 0.99, "isotope": "115In", "quadrupole_coupling_size_MHz": 159, "highest_NQR_line_MHz": 24.2}}}, "structure": {"cell": {"a": 11.673, "b": 4.448, "c": 15.135, "beta": 109.29}, "sites": [["Ca", "4i", 0.0194, 0, 0.3807], ["Ca", "4i", 0.1097, 0, 0.9238], ["Ca", "4i", 0.2393, 0, 0.2275], ["Ag", "4i", 0.3756, 0, 0.4574], ["Ag", "4i", 0.3933, 0, 0.9237], ["Ag", "4i", 0.476, 0, 0.7699], ["In", "4i", 0.2659, 0, 0.6025]], "relaxed_in": "r²SCAN", "starting_structure": "a calculated one from the Alexandria database"}, "ground_state": {"method": "r²SCAN", "program": "dft", "energy_above_hull_meV_per_atom": 53, "magnetic_order": "none"}, "notes_on_the_results": {"notes": ["At In, a coarser mesh of k-points changes the gradient by 6%.", "By Löwdin's projections, In's p orbital along the axis of Vzz holds 1.03 electrons, and the two across it 0.85 each on average. These counts move charge from anions to cations, so they compare only between sites with like neighbours, and to about 0.03 electron. In our tests an imbalance of under 0.2 electron followed the gradient poorly.", "At Ca1, Ca2, Ca3, Ag1, Ag2 and Ag3, a coarser mesh of k-points may change the gradient by up to a quarter, or by 0.04 × 10²¹ V/m² where it is small.", "Where the asymmetry is near 1, Vzz's sign and axis say little.", "The remaining notes are on the crystal's structure and ground state.", "Another structure of this formula, one built by analogy with a form of Ca₃Au₃In, in space group Pnma, lies 51 meV per atom below the crystal."]}, "run_times": {"this_property": ["r²SCAN single point with electric field gradients, 2 runs (14 atoms): 40 s (540 k-points) and 40 s (288 k-points) on 16 vCPUs (Intel Xeon).", "r²SCAN single point (14 atoms, 288 k-points): 20 s on 16 vCPUs (AMD EPYC).", "Together these used 27 vCPU-minutes."]}}